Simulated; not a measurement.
{"step": "H in the O vacancy + H on a nearby anion → the vacancy + H₂, in a cell of charge +2", "site": "a vacancy of O", "place": "6.1 Å into the β-Ga₂O₃ from interface 1, β-Ga₂O₃(-201) under amorphous SiO₂", "stack": "amorphous SiO₂ on β-Ga₂O₃(-201)", "series": ["the reactions of one O vacancy (at O66, a vacancy of O) in a stack of amorphous SiO₂ on β-Ga₂O₃(-201), by the reagent", "the step H in the O vacancy + H on a nearby anion → the vacancy + H₂, in a cell of charge +2, at the O vacancy of β-Ga₂O₃ in a stack of amorphous SiO₂ on β-Ga₂O₃(-201), by its depth at interface 1, β-Ga₂O₃(-201) under amorphous SiO₂"], "model": "The clean cell has 249 atoms and is 10.6 × 10.6 Å in the plane. It repeats 14 Å of β-Ga₂O₃ and 13 Å of amorphous SiO₂, with no vacuum. The periodic stack has 14 Å of β-Ga₂O₃(-201), at its own lattice, and 13 Å of amorphous SiO₂, with two abrupt interfaces and no hydrogen. The glass was melted and quenched between the crystal's faces, with springs to keep the crystal whole, on the learned potential NEP89, and then annealed on the learned potential PET-MAD, while a restraint kept the layers from polarising along the normal. This one was chosen from 8 that r²SCAN relaxed, by their energies, gaps, built-in fields and odd coordinations. r²SCAN aged it by keeping whichever of 210 local disturbances lowered it, and relaxed its atoms and its period. In r²SCAN its highest filled orbital is a tail state, mostly on one O atom. It is one model of many possible local structures. In HSE06 the clean stack has filled states on O up to 0.4 eV over the crystal's valence edge, which can take a hole from a defect.", "method": "Plane-wave PAW DFT in our DFT code, with waves that fade out about a cutoff of 510 eV and end at 561, the one k-point (¼, ¼, ¼) and 0.01 eV of Gaussian smearing. A model of springs sketched routes for this step, with its possible partners and the sides from which they meet. A learned potential followed those, and proposed 4 routes. The meta-GGA r²SCAN took a single point at each one's top, and relaxed the ends of the lowest 2, with all atoms free in a fixed lattice. It ran a climbing-image nudged elastic band of five inner images on 2 of them, and the one with about the lowest top is given, with a preference for the named bonds and for low ends. The screened hybrid HSE06 then relaxed that route's ends and band again. The values in the double range-separated hybrid HISS are single points on HSE06's structures. A charge's periodic images are removed by this study's own solution of Komsa and Pasquarello's model for layered dielectrics. A band edge is the bulk's in the same functional, lined up by the potential in its layer. Every functional's start, top and end were solved with a search for lower electronic states. This is one step at one site of one model, and another mechanism can be lower. The energies have no vibrations, tunnelling or temperature.", "known_errors": "Against 10 measured activation energies of H₂'s reaction with dangling bonds and of the H's loss, with zero-point terms, HSE06 was 0.35 eV off on average (16% of their size). That missed our marks, but beat predicting no change between like cases. The others' mean misses were: HISS 0.36 eV (17%), r²SCAN 0.39 eV (18%). At the Si and Ge of a channel, its barriers counted from H₂ in the gas were on average 0.33 eV too low (21%), and its energies to free an H atom 0.48 eV too high (18%). Some of the measured barriers count from H₂ dissolved in the oxide, which could move that first error by 0.1 eV (6%) either way. Those are all in Si, SiGe, SiC or SiO₂, and no other material's, passivant's or step's energy was checked. In 162 cases drawn at random, a wider search from another seed found a top over 0.1 eV lower in r²SCAN for 11, by up to 1.05 eV (65% of its barrier). In 124 cases, VASP's r²SCAN barrier on the same structures differed by 0.01 eV on average (0.9%).", "conventions": "The reaction energy is the end's less the start's. Each is this route's own local minimum, with the reactants or the products side by side, and their lowest form can lie well under it. Atoms keep their numbers in the clean stack, but for added ones and the site's own H, which follow those, and z runs across the layers. Each near atom is given in one periodic image, so a bond may cross the cell's edge. An IAO charge is an atom's charge in our DFT code's intrinsic atomic orbitals. This thin cell's gap is wider than the bulk's, so it can hold a carrier on atoms that it would leave in a thick layer.", "bonds_in_HSE06": {"broken": ["Ga33–H250", "O78–H251"], "formed": ["H250–H251"]}, "barrier_eV": {"HSE06": 1.14, "HISS": 1.25, "r²SCAN": 1.06}, "reverse_barrier_eV": {"HSE06": 0.47, "HISS": 0.54, "r²SCAN": 0.48}, "reaction_energy_eV": {"HSE06": 0.67, "HISS": 0.71, "r²SCAN": 0.58}, "agreement_of_the_functionals": {"spread_of_the_barrier": "0.19 eV, or 17% of HSE06's barrier", "all_give_the_reaction_energy_one_sign": true}, "paths": {"HSE06": {"distance_along_it_angstrom": [0.0, 0.53, 1.07, 1.65, 2.12, 2.75, 3.17], "uncorrected_energy_eV": [0.0, 0.08, 0.46, 1.12, 0.85, 0.69, 0.66], "lengths_angstrom": {"Ga26–H250": [2.39, 2.5, 2.75, 3.03, 2.94, 2.58, 2.44], "Ga27–H250": [2.22, 2.25, 2.37, 2.53, 2.56, 2.58, 2.68], "Ga33–H250": [1.72, 1.74, 1.93, 2.13, 2.28, 2.39, 2.49], "Ga42–H250": [2.73, 2.65, 2.35, 2.24, 2.27, 2.42, 2.43], "O78–H251": [0.97, 0.97, 0.98, 1.29, 1.75, 2.12, 2.36], "H250–H251": [2.67, 2.19, 1.63, 0.97, 0.78, 0.76, 0.75]}}, "r²SCAN": {"distance_along_it_angstrom": [0.0, 0.53, 1.06, 1.6, 2.1, 2.7, 3.18], "uncorrected_energy_eV": [0.0, 0.09, 0.5, 1.04, 0.76, 0.6, 0.57], "lengths_angstrom": {"Ga26–H250": [2.38, 2.51, 2.77, 3.03, 2.92, 2.58, 2.41], "Ga27–H250": [2.2, 2.25, 2.38, 2.53, 2.55, 2.58, 2.68], "Ga33–H250": [1.72, 1.75, 1.93, 2.13, 2.27, 2.39, 2.51], "Ga42–H250": [2.73, 2.62, 2.34, 2.22, 2.28, 2.42, 2.44], "O78–H251": [0.98, 0.97, 0.99, 1.28, 1.77, 2.11, 2.39], "H250–H251": [2.65, 2.15, 1.59, 0.98, 0.78, 0.76, 0.75]}}}, "hydrogen's_vibrations_in_r²SCAN": {"moving_atoms_with_all_others_held": ["H250", "H251"], "harmonic_modes_per_cm": {"start": [596, 807, 876, 1067, 1350, 3415], "top": ["947i", 634, 701, 1294, 1538, 1700], "end": [304, 331, 490, 671, 729, 4214]}, "zero_point_energy_to_add_eV": {"barrier": {"H": -0.139, "D": -0.098}, "reverse_barrier": {"H": -0.054, "D": -0.038}, "reaction_energy": {"H": -0.085, "D": -0.06}}}, "rates": {"about": "Estimates as (kT/h) exp(−barrier/kT), with any zero-point term above, and with no entropy or tunnelling. They are for atoms that already lie as at that end, so the supply of a reactant isn't in them. A barrier under 0.15 eV has none, nor has a path with no top between its ends, or an end that is held or that lies over a dip. The isotope ratio is from the harmonic partition functions of the modes above. An error of 0.1 eV is a factor of 18 at 125 °C, and of 6 at 400 °C.", "forward at 125 °C": {"log10_per_second": {"HSE06": 0.2, "HISS": -1.1, "r²SCAN": 1.3}, "spread_in_decades": 2.4, "rate_over_that_with_D_for_every_moving_H": 3.5}, "forward at 400 °C": {"log10_per_second": {"HSE06": 5.7, "HISS": 4.8, "r²SCAN": 6.3}, "spread_in_decades": 1.5, "rate_over_that_with_D_for_every_moving_H": 2.3}, "reverse at 125 °C": {"log10_per_second": {"HSE06": 7.7, "HISS": 6.8, "r²SCAN": 7.5}, "spread_in_decades": 0.9, "rate_over_that_with_D_for_every_moving_H": 2.6}, "reverse at 400 °C": {"log10_per_second": {"HSE06": 10.0, "HISS": 9.5, "r²SCAN": 10.0}, "spread_in_decades": 0.5, "rate_over_that_with_D_for_every_moving_H": 2.2}}, "electrons_in_HSE06": {"gap of β-Ga₂O₃, eV": 4.19, "start": {"iao_charges": {"H250": -0.21, "H251": 0.39, "Ga42": 1.13, "Ga33": 0.99, "Ga27": 1.1, "Ga26": 1.12, "O78": -0.67}}, "top": {"iao_charges": {"H250": -0.19, "H251": 0.25, "Ga42": 1.11, "Ga33": 1.1, "Ga27": 1.11, "Ga26": 1.13, "O78": -0.72}, "localised orbitals over the valence edge of β-Ga₂O₃": [{"eV": 5.38, "spin": "both", "filling": 0.0, "largest_shares": {"Ga26": 0.06, "Ga27": 0.05, "H250": 0.05, "O74": 0.04}}]}, "end": {"iao_charges": {"H250": 0.06, "H251": 0.05, "Ga42": 1.13, "Ga33": 1.12, "Ga27": 1.11, "Ga26": 1.11, "O78": -0.76}}}, "ends_in_HSE06": {"start": [{"atom": "H250", "bonds_angstrom": {"Ga33": 1.716}}, {"atom": "H251", "bonds_angstrom": {"O78": 0.975}}, {"atom": "Ga42", "bonds_angstrom": {"O103": 1.779, "O97": 1.806, "O91": 1.816, "O132": 1.979}, "bond_angles_degrees": [84.0, 84.3, 116.4, 119.1, 119.3, 123.6]}, {"atom": "Ga33", "bonds_angstrom": {"H250": 1.716, "O81": 1.904, "O79": 1.952, "O68": 2.037, "O63": 2.118, "O78": 2.176}}, {"atom": "Ga27", "bonds_angstrom": {"O76": 1.889, "O84": 1.914, "O74": 1.944, "O63": 1.983, "O69": 2.038}}, {"atom": "Ga26", "bonds_angstrom": {"O80": 1.881, "O90": 1.904, "O74": 1.944, "O68": 1.951, "O70": 2.088}}, {"atom": "O78", "bonds_angstrom": {"H251": 0.975, "Ga39": 1.958, "Ga33": 2.176, "Ga34": 2.191}, "bond_angles_degrees": [95.5, 97.1, 102.1, 113.6, 123.0, 124.5]}], "end": [{"atom": "H250", "bonds_angstrom": {"H251": 0.752}}, {"atom": "H251", "bonds_angstrom": {"H250": 0.752}}, {"atom": "Ga42", "bonds_angstrom": {"O103": 1.769, "O97": 1.822, "O91": 1.822, "O132": 1.944}, "bond_angles_degrees": [85.1, 85.7, 112.2, 116.9, 119.3, 130.6]}, {"atom": "Ga33", "bonds_angstrom": {"O81": 1.827, "O78": 1.922, "O79": 1.927, "O63": 2.076, "O68": 2.078}}, {"atom": "Ga27", "bonds_angstrom": {"O76": 1.847, "O84": 1.907, "O74": 1.936, "O63": 1.973, "O69": 2.036}}, {"atom": "Ga26", "bonds_angstrom": {"O80": 1.848, "O90": 1.905, "O74": 1.935, "O68": 1.957, "O70": 2.101}}, {"atom": "O78", "bonds_angstrom": {"Ga39": 1.884, "Ga33": 1.922, "Ga34": 1.965}, "bond_angles_degrees": [104.9, 120.6, 120.9]}]}, "near_atoms_in_HSE06_angstrom": {"start": {"H251": [-1.06, -0.04, 0.55], "H250": [1.36, -0.2, -0.54], "O78": [-1.28, 0.4, -0.29], "Ga33": [0.48, 0.95, -1.45], "O69": [-0.63, -2.41, -0.52], "Ga42": [1.43, -0.27, 2.19], "O63": [-0.06, -0.83, -2.47], "O103": [0.19, 0.99, 2.39], "Ga34": [-1.86, -1.28, -1.56], "O79": [1.05, 2.49, -0.4], "O91": [0.93, -1.95, 1.75], "Ga43": [-0.8, -2.37, 1.35], "Ga39": [-2.52, 1.72, 0.44], "Ga27": [1.1, -2.15, -1.56], "O110": [-1.81, -1.04, 2.04], "O68": [2.18, 1.28, -2.53], "O97": [3.11, 0.22, 1.71], "O81": [-0.65, 1.97, -2.6], "O89": [-1.83, 3.27, -0.2], "O84": [2.15, -3.14, -0.3], "Ga26": [3.45, 0.09, -1.66], "O74": [2.65, -1.46, -2.52], "O88": [-2.84, -0.12, -2.69], "O87": [-4.08, 1.12, -0.27], "O70": [3.75, 1.81, -0.53], "O90": [4.33, -1.0, -0.36], "O76": [0.49, -3.62, -2.58], "O132": [2.35, -1.15, 3.71], "Ga28": [-1.04, -4.24, -1.51], "Ga52": [1.86, -3.01, 3.03], "O145": [-0.38, -0.58, 4.65], "Ga51": [4.17, -0.82, 3.0], "Ga57": [1.38, -0.44, 5.15], "O80": [4.97, 0.66, -2.62]}, "top, those over 0.1 Å from the start": {"H251": [0.0, 0.0, 0.0], "H250": [0.95, -0.19, -0.06], "O78": [-1.15, 0.39, -0.43], "Ga33": [0.35, 1.09, -1.65], "O63": [0.04, -0.77, -2.45], "Ga34": [-1.85, -1.2, -1.5], "Ga39": [-2.38, 1.58, 0.43], "O81": [-0.72, 2.08, -2.76]}, "end, those over 0.1 Å from the start": {"H251": [1.02, -0.4, -0.09], "H250": [1.74, -0.17, -0.06], "O78": [-1.17, 0.4, -0.49], "Ga33": [0.24, 1.1, -1.6], "Ga42": [1.4, -0.25, 2.35], "O63": [0.07, -0.78, -2.45], "Ga34": [-1.84, -1.17, -1.47], "Ga43": [-0.82, -2.27, 1.33], "Ga39": [-2.36, 1.55, 0.41], "Ga27": [1.11, -2.25, -1.63], "O81": [-0.73, 2.08, -2.79]}}, "other_routes_in_r²SCAN": ["Its top lies 0.08 eV over the given one's."], "run_times": ["r²SCAN relaxation in our DFT code (249 atoms): 51 s on 16 vCPUs (AMD EPYC).", "r²SCAN single point with a search for lower states in our DFT code (249 atoms): 101 s on 16 vCPUs (AMD EPYC).", "sketches of the reaction's routes from a model of springs: 4 s on 2 vCPUs (Intel Xeon).", "searches for saddles and their ends with a learned potential, and not DFT (250 atoms): 44 s on one shared H100.", "r²SCAN single point in our DFT code, 4 runs (250 atoms): 36 to 67 s each on 16 vCPUs (AMD EPYC, Intel Xeon).", "r²SCAN relaxation of a reaction's end in our DFT code, 4 runs (250 atoms): 110 to 197 s each on 16 vCPUs (AMD EPYC 9755, Intel Xeon, Intel Xeon 6975P-C).", "r²SCAN elastic band in our DFT code, 2 runs (250 atoms): 40 to 43 s each on one H100.", "r²SCAN single point with a search for lower states in our DFT code, 3 runs (250 atoms): 12 to 13 s each on one H100.", "HSE06 relaxation in our DFT code (249 atoms): 293 s on 16 vCPUs (AMD EPYC).", "HSE06 single point with a search for lower states in our DFT code (249 atoms): 37 s on one H200.", "HSE06 relaxation of a reaction's end in our DFT code, 2 runs (250 atoms): 13 to 14 s each on one H100.", "HSE06 elastic band in our DFT code (250 atoms): 94 s on one H100.", "HSE06 single point with a search for lower states in our DFT code, 3 runs (250 atoms): 36 to 37 s each on one H100.", "HISS single point with a search for lower states in our DFT code, 4 runs (249 to 250 atoms): 50 to 61 s each on one H100.", "r²SCAN displacements of hydrogen in our DFT code, 3 runs (250 atoms): 455 to 549 s each on 16 vCPUs (AMD EPYC 9755, Intel Xeon 6975P-C)."]}